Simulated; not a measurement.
{"formula": "Ti3V3Pd2", "space_group": "R32", "property": "plasma frequency and Fermi velocity", "method": {"name": "r²SCAN", "program": "The DFT code and BoltzTraP2 26.3.1", "known_error": "In our tests on 28 metals, its plasma frequencies missed the measured ones by 13% in the median and were mostly too high, most of all in the magnets Fe and FeSn, at 1.7 and 2.6 times the measured."}, "notes": ["BoltzTraP2 interpolated the bands from 111 irreducible k-points. The sums over the Fermi surface are at 300 K, without spin–orbit coupling. The plasma frequency is Drude's, unscreened. All electrons are taken to have one mean free path λ, which isn't calculated. Correlations that make electrons heavier are left out.", "These are the figures of the magnetic order that is given, and can change much with that order."], "caution": "The crystal's structure or ground state is in some doubt; see the notes after the results.", "structure": {"cell": {"a": 6.989, "c": 8.537}, "sites": [["Ti", "9d", 0.7446, 0, 0], ["V", "9e", 0.2439, 0, 0.5], ["Pd", "6c", 0, 0, 0.2458]], "relaxed_in": "r²SCAN", "starting_structure": "a calculated one from the Open Quantum Materials Database"}, "values": {"plasma_frequency_eV": 1.62, "rms_fermi_velocity_1e5_m_per_s": 1.28, "resistivity_times_mean_free_path_1e-16_ohm_m2": 26.1, "lowest_plasma_frequency_eV": 1.46, "highest_plasma_frequency_eV": 1.89, "resistivity_times_mean_free_path_along_best_axis_1e-16_ohm_m2": 20.9, "resistivity_times_mean_free_path_along_worst_axis_1e-16_ohm_m2": 29.7}, "ground_state": {"method": "r²SCAN", "program": "dft", "energy_above_hull_meV_per_atom": 51, "magnetic_order": "antiferromagnetic"}, "notes_on_the_results": {"notes": ["The plasma frequency is 1.46 eV in the ab plane and 1.89 along c, with a root mean square of 1.62. On their own k-mesh, these sums have 0.92 states per eV and atom at the Fermi level.", "The resistivity times λ is 29.7 × 10⁻¹⁶ Ω m² in the ab plane and 20.9 along c, with a harmonic mean of 26.1.", "The remaining notes are on the crystal's structure and ground state.", "Only some starts reach its moments, and DFT often gives such a metal moments that the real one lacks, so this one's may not be real."]}, "run_times": {"this_property": ["r²SCAN single point with band energies, 3 runs (16 atoms, 7×7×7 k-mesh, spin-polarised): from 36 s (bands at 44 k-points) to 2.4 min (bands at 320 k-points) on 16 vCPUs (AMD EPYC), summing to 3.9 min.", "BoltzTraP2, band interpolation and Boltzmann transport, 2 runs (16 atoms, 18 bands): 6 s (111 irreducible k-points) and 9 s (44 irreducible k-points) on 4 vCPUs (Intel Xeon).", "Together these used 63 vCPU-minutes."]}}